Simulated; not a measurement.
{"formula": "Cr3Sb(PO4)4", "space_group": "Pm", "property": "orbital make-up of the electronic states", "method": {"name": "r²SCAN+U (U = 1 eV on Cr), with Löwdin's projections of the states", "program": "our DFT code", "known_error": "In our tests on eleven compounds of Cr to Ni, VASP's U, which acts on other orbitals than our DFT code's, gave the d states 1 to 9 points more of the valence edge, in one made the lowest empty state another band's, and moved the d states' centre up by up to 0.4 eV and the anion's p down by up to 0.6 in the five where those were compared, while another choice of orbitals often changes a share by 10 to 60% of itself."}, "notes": ["Our DFT code projects the states on free atoms' orbitals, made orthogonal by Löwdin's method, and our own script averages over energy, so counts and shares are approximate.", "A shell's centre is the mean energy of the middle 80% of its filled states, over all its element's atoms, and its marks are the means around their 10% and 90% points. Its count includes its share of the bonds, so a formally empty shell has one too.", "What a shell has below the lowest energy that is counted, as in the 2s bands of N, O and F, is left out, so its count can be short.", "Energies are from the valence-band top, and states are counted down to −12 eV, or −17 for Sb 5s. A shell may have gaps between its marks, so its centre is a mean and needn't be a level. Weight in a distant band can pull a mark far out, and the centre too.", "The U lowers the filled states of the shell that it acts on and raises the empty ones, so these figures depend on its size.", "The shares of the highest filled and the lowest empty state are means over any states that are degenerate with them. Those within 0.3 eV can differ, since a flatter band nearby can outweigh that state.", "The rest of the states lies in shells that aren't named, such as most elements' outer s, or in no orbital, as between the atoms. Most metals' empty p shells aren't projected on, so their neighbours' counts and shares take in part of that weight.", "These states are calculated without spin–orbit coupling, which would split Sb 5p.", "The remaining notes are on the crystal's structure and ground state.", "In our tests on oxides, the gap in r²SCAN with a U missed measured ones by 0.5 eV on average, and was about as often too wide as too narrow.", "r²SCAN+U can choose the wrong magnetic order, or give one to a crystal that really has none."], "caution": "The crystal's structure or ground state is in some doubt; see the notes after the results.", "values": {"filled_shells": {"Cr 3d": {"electrons_per_atom": 4.0, "centre_eV": -3.23, "lower_mark_eV": -6.7, "upper_mark_eV": -1.2}, "Sb 5s": {"electrons_per_atom": 1.8, "centre_eV": -6.03, "lower_mark_eV": -10.7, "upper_mark_eV": -0.2}, "Sb 5p": {"electrons_per_atom": 1.2, "centre_eV": -6.03, "lower_mark_eV": -8.5, "upper_mark_eV": -3.1}, "P 3p": {"electrons_per_atom": 1.1, "centre_eV": -6.64, "lower_mark_eV": -7.8, "upper_mark_eV": -3.6}, "O 2p": {"electrons_per_atom": 5.0, "centre_eV": -4.52, "lower_mark_eV": -8.0, "upper_mark_eV": -2.0}}, "shares_within_0.3_eV_of_the_valence_band_top_percent": {"O 2p": 55, "Sb 5s": 31, "Cr 3d": 5, "P 3p": 1, "Sb 5p": 1, "the rest": 6}, "shares_within_0.3_eV_of_the_conduction_band_bottom_percent": {"Cr 3d": 74, "O 2p": 14, "P 3p": 1, "the rest": 11}, "shares_of_the_highest_filled_state_percent": {"O 2p": 53, "Sb 5s": 27, "Cr 3d": 12, "Sb 5p": 1, "P 3p": 1, "the rest": 6}, "shares_of_the_lowest_empty_state_percent": {"Cr 3d": 77, "O 2p": 12, "P 3p": 1, "the rest": 11}, "other_spins_edge_below_the_valence_band_top_eV": 0.1, "other_spins_edge_above_the_conduction_band_bottom_eV": 1.36, "top_and_bottom_have_opposite_spins": false}, "structure": {"cell": {"a": 4.802, "b": 5.753, "c": 9.992, "beta": 90.65}, "sites": [["Cr", "1a", 0, 0, 0], ["Cr", "1a", 0.3673, 0, 0.4823], ["Cr", "1b", 0.508, 0.5, 0.0367], ["Sb", "1b", 0.8766, 0.5, 0.5391], ["P", "1a", 0.5616, 0, 0.1764], ["P", "1a", 0.7846, 0, 0.6743], ["P", "1b", 0.0702, 0.5, 0.8678], ["P", "1b", 0.3295, 0.5, 0.3355], ["O", "1a", 0.0783, 0, 0.6204], ["O", "1a", 0.2498, 0, 0.1517], ["O", "1a", 0.6214, 0, 0.326], ["O", "1a", 0.7806, 0, 0.8248], ["O", "1b", 0.1538, 0.5, 0.7245], ["O", "1b", 0.2647, 0.5, 0.1878], ["O", "1b", 0.6419, 0.5, 0.3604], ["O", "1b", 0.7575, 0.5, 0.8859], ["O", "2c", 0.2153, 0.2901, 0.9437], ["O", "2c", 0.1904, 0.2873, 0.4061], ["O", "2c", 0.609, 0.2021, 0.6062], ["O", "2c", 0.7133, 0.2059, 0.101]], "relaxed_in": "r²SCAN+U (U = 1 eV on Cr)", "starting_structure": "a calculated one from the Materials Project"}, "ground_state": {"method": "r²SCAN+U", "program": "our DFT code", "energy_above_hull_meV_per_atom": 91, "magnetic_order": "ferromagnetic", "kind_of_order_is_decided_in_this_method": false}, "notes_on_the_results": {"notes": ["The remaining notes are on the crystal's structure and ground state.", "The magnetic order is undecided, since the lowest states are too close to rank with confidence.", "The gap depends on the order: in r²SCAN+U and on the same k-points, another state, with opposed spins and no net moment, has a gap that is 0.12 eV wider."]}, "run_times": {"this_property": ["Our DFT code, r²SCAN+U single point with density of states (24 atoms, 75 k-points, 720-point k-mesh for the density of states, spin-polarised): 3.2 min on 16 vCPUs (AMD EPYC)."]}}